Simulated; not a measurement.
{"formula": "Ti5NbSn2", "space_group": "I4/mmm", "property": "magnetic ground state among collinear orders", "method": {"name": "r²SCAN", "program": "dft", "known_error": "On metals with no moment on V to Ni or in an f shell in our tests, it told rightly whether a magnet has a net moment or is an antiferromagnet in 4 of 7, gave moments to 7 of 18 that have no magnetic order, and made weak magnets' moments several times too large. Its competing phases and elements may have used any of our builds. Put on one zero, their energies agreed within 0.13 meV per atom in nine of ten, but about one magnetic run in fifty ended in another state."}, "notes": ["The moments are spins alone, and a site's is that within a sphere whose radius is about 0.4 of its atom's shortest bond.", "A label such as Ti1 counts that element's sites, in the structure's order.", "The values with spin–orbit coupling rest on a further run, with no atom moved and the spins started along c. All the others leave it out.", "r²SCAN can give a metal moments that are too large, or that the real one lacks, and can choose the wrong order."], "caution": "Some of these results are doubtful; see the notes after them.", "structure": {"cell": {"a": 4.872, "c": 12.255}, "sites": [["Ti", "2a", 0, 0, 0], ["Ti", "8g", 0, 0.5, 0.1181], ["Nb", "2b", 0, 0, 0.5], ["Sn", "4e", 0, 0, 0.2501]], "relaxed_in": "r²SCAN", "starting_structure": "a calculated one from the Alexandria database"}, "values": {"magnetic_order": "antiferromagnetic", "kind_of_order_is_decided_in_this_method": true, "net_moment_μB_per_formula_unit": 0.0, "site_moments_μB": {"Ti1": [0.89, -0.89], "Nb": [0.04, -0.04]}, "with_spin_orbit": {"sizes_of_spin_moments_μB": {"Ti": {"from": 0.0, "to": 0.89}}}, "without_it_on_the_same_k_points": {"sizes_of_spin_moments_μB": {"Ti": {"from": 0.0, "to": 0.89}}}, "list_of_orders": [{"order": "the ground state's order (spins opposed in all of the Ti1–Ti1 pairs at 4.87 Å and half at 7.03 Å)", "energy_meV_per_magnetic_atom": -5.3}, {"order": "parallel spins", "energy_meV_per_magnetic_atom": 0}, {"order": "spins opposed in none of the Ti1–Ti1 pairs at 4.87 Å and half at 7.03 Å", "energy_meV_per_magnetic_atom": 11.2}, {"order": "spins opposed in half of the Ti1–Ti1 pairs at 4.87 Å and half at 7.03 Å", "energy_meV_per_magnetic_atom": 13.6}]}, "ground_state": {"method": "r²SCAN", "program": "dft", "energy_above_hull_meV_per_atom": 82}, "notes_on_the_results": {"notes": ["By their coarse meshes of k-points, the list's energies can be several meV off.", "Another structure of this formula, one from OQMD in space group P-4m2, lies 53 meV per atom below the crystal.", "Spins are opposed in all of the Ti1–Ti1 pairs at 4.87 Å and in none at 6.89 Å. The spins form alternating (110) layers, 3.4 Å apart.", "This is the lowest state found from six collinear starts. The list's distances and energies, per magnetic atom, are from rougher runs with fewer k-points, on the structure relaxed from parallel spins. With the two compared states relaxed and with the full k-points, this state lies 7.3 meV per magnetic atom below parallel spins. The list leaves out further states, from +19.5 up. The atoms that count as magnetic here are 1/5 of the Ti."]}}